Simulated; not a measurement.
{"kind": "a ferroelectric domain wall's energy and its barrier to moving", "material": "Hf₀.₅Zr₀.₅O₂ (ordered, in planes that alternate along a)", "phase": "the polar orthorhombic phase (Pca2₁), with its long axis a, its polar and spacer layers of oxygen stacked along b, and its polar axis c. Its non-polar parent is taken as the cubic fluorite", "condition": "on its own relaxed lattice", "wall": "180° wall on (110), with the tetragonal pattern kept and the polar layers in register", "domains": "B is A under the operation (−a,b,−c) about a cation's site of the cubic fluorite. The tetragonal pattern is the oxygen columns' alternating shift along a.", "route": "As the wall moves, each oxygen stays within its own tetrahedron of cations.", "method": "Plane-wave PAW DFT at 0 K, with no applied field and no zero-point energy, in our DFT code, whose builds are named with the runs below. The main method is r²SCAN+rVV10, on whose forces the structures were relaxed. The periodic cell has 180 sites and two walls, and is 55 Å long. Its first two vectors are the single domain's, and its third was free. The two domains were joined at a plane and relaxed, from 1 start. The learned potential PET-MAD then relaxed 15 shaken or shifted copies of one wall, and found no other low form that passed our tests. The step is a climbing elastic band of 7 images, on which one wall moves by 3.64 Å to its next like place, everywhere at once. PET-MAD relaxed 4 starting paths, and DFT 1 of them, with steps that the potential proposed. For those starts and steps, a rough term for long-range electric fields was added to the potential. All that was done again in r²SCAN and PBEsol, each from its own relaxed crystal. The values in LDA and HSE06 are single points on the main method's structures, stretched to each one's own lattice, which tend to agree better than separate relaxations would. Our DFT code's energies are on a 4×3×1 k-mesh through Γ, where the relaxations had it shifted, at a cutoff of 540 eV (510 in HSE06). Its search for lower electronic states was on for each of those points, which were closed shells, without spin. A real wall moves far more easily, by small nuclei and with the help of heat.", "numerical_checks": "In a few early wurtzites and PbTiO₃, VASP's wall energies and barriers on the same structures lay within 3% of these. In 19 walls a search three times as wide changed no energy by over 0.1%, and lowered no barrier by over 3.4 mJ/m² (7%). In short cells of 17 wurtzites and PbTiO₃ the RPA's wall energies lay 3 to 14% over r²SCAN's, and its barriers within 9%. In AgI, CuI and CuBr its energies were 25 to 290% higher, and its barriers up to 41%. In nine fluorites its energies lay within 3%, but for the Pbca wall's, which were about 10 mJ/m² (35 to 71%) lower, and its barriers were up to 54% higher. In longer cells GaN's values moved by under 1%, and the energy and barrier of PbTiO₃'s 90° wall by 1.5 and 11%.", "series": ["Domain walls in Hf₀.₅Zr₀.₅O₂ (ordered, in planes that alternate along a), on its own relaxed lattice, changing the wall", "The 180° wall on (110), with the tetragonal pattern kept and the polar layers in register, moving so that each oxygen stays within its own tetrahedron of cations, in crystals of the fluorite family on their own lattices, changing the crystal"], "lab_check": "No measured wall energy, barrier or binding energy was found for HfO₂ or ZrO₂, so these values are unchecked. Of the first twelve 180° walls calculated in Hf₀.₅Zr₀.₅O₂, the main method's lowest is the one that is locally Pbca, which is the one that has been imaged (PMC8814215). That is a weak test, since earlier calculations agree. A preprint's line scans find more La at two of HfO₂'s walls than in the domains (arXiv:2603.15041), and our mark, set beforehand, was that La paired with a vacancy binds by over 0.05 eV at more than half of the walls. It does so at four of the six that were calculated, one of them by only 0.07 eV, and the other two give no binding, since the vacancy hops. That too is weak, as it tests only a sign, and our rule for telling a hop was settled after those runs.", "wall_energy_mJ_per_m2": {"r²SCAN+rVV10": 342.6, "r²SCAN": 320.8, "PBEsol": 318.2, "LDA": 338.8, "HSE06": 303.6}, "barrier_to_one_step_mJ_per_m2": {"r²SCAN+rVV10": 61.4, "r²SCAN": 55.6, "PBEsol": 64.1, "LDA": 71.9, "HSE06": 56.0}, "agreement": "The methods agree on the sign of the wall's energy, and span 11% of the largest value. The methods agree on the sign of the barrier, and span 23% of the largest value.", "frame": "The wall lies in the xy plane, with the domain A above it and B below, and a step moves it upwards, so that B grows. From the non-polar parent, A's cations are shifted against its anions towards +x, and B's towards −x, and at a 90° wall both towards +z as well. A row is a line of atoms along x.", "in_r²SCAN+rVV10": {"single_domain": {"lattice_Å": {"a": 5.251, "b": 5.039, "c": 5.063}, "change_of_polarisation_as_the_wall_passes_by_Berry_phases_µC_per_cm2": 108.0}, "expansion_across_the_wall_pm": 1, "offset_of_A's_cation_lattice_from_B's_along_x_and_y_pm": [13, -8], "rows_across_the_wall": {"columns": "element, height above the wall (Å), shift along x (Å) from the middle of its four cations in the cubic parent", "rows": ["O -7.3 0.558", "O -7.3 0.013", "O -5.5 0.009", "O -5.5 0.540", "O -3.7 0.455", "O -3.7 -0.005", "O -1.9 0.011", "O -1.9 0.461", "O -0.1 0.007", "O -0.1 0.006", "O 1.8 -0.013", "O 1.8 -0.444", "O 3.6 -0.453", "O 3.6 0.002", "O 5.4 -0.008", "O 5.4 -0.538", "O 7.2 -0.554", "O 7.2 -0.012"]}, "bonds_and_charges": {"about": "An ion's neighbours are the counter-ions within 1.27 times the mean of its three shortest bonds.", "in_a_domain": {"Zr": {"ions_by_number_of_neighbours": {"7": 2}, "shortest_mean_longest_bond_Å": [2.036, 2.159, 2.252], "least_and_most_Bader_charge": [2.69, 2.69]}, "Hf": {"ions_by_number_of_neighbours": {"7": 2}, "shortest_mean_longest_bond_Å": [2.029, 2.144, 2.23], "least_and_most_Bader_charge": [2.73, 2.73]}, "O": {"least_and_most_Bader_charge": [-1.36, -1.34]}}, "within_2.9_Å_of_the_wall": {"Zr": {"ions_by_number_of_neighbours": {"7": 2, "8": 1}, "shortest_mean_longest_bond_Å": [2.018, 2.185, 2.434], "least_and_most_Bader_charge": [2.68, 2.7]}, "Hf": {"ions_by_number_of_neighbours": {"7": 2, "8": 1}, "shortest_mean_longest_bond_Å": [2.011, 2.172, 2.427], "least_and_most_Bader_charge": [2.72, 2.75]}, "O": {"least_and_most_Bader_charge": [-1.39, -1.32]}}, "the_same_at_the_top_of_the_step": {"Hf": {"ions_by_number_of_neighbours": {"7": 2, "8": 1}, "shortest_mean_longest_bond_Å": [2.029, 2.189, 2.517], "least_and_most_Bader_charge": [2.73, 2.74]}, "Zr": {"ions_by_number_of_neighbours": {"7": 2, "8": 1}, "shortest_mean_longest_bond_Å": [2.03, 2.202, 2.554], "least_and_most_Bader_charge": [2.69, 2.7]}, "O": {"least_and_most_Bader_charge": [-1.38, -1.34]}}}, "step": {"wall's_area_in_the_cell_Å2": 36.8, "images'_energies_meV": [0, 22, 68, 119, 141, 122, 74, 25, 0], "share_of_the_step's_dipole_by_formal_charges": [0.0, 0.11, 0.23, 0.36, 0.51, 0.65, 0.77, 0.89, 1.0], "furthest_move": "O, by 1.00 Å", "field_that_would_tilt_every_image_below_the_start_to_first_order_MV_per_cm": 3.6}}, "in_r²SCAN": {"lattice_Å": {"a": 5.266, "b": 5.051, "c": 5.078}, "change_of_polarisation_as_the_wall_passes_by_Berry_phases_µC_per_cm2": 103.9}, "in_PBEsol": {"lattice_Å": {"a": 5.242, "b": 5.034, "c": 5.056}, "change_of_polarisation_as_the_wall_passes_by_Berry_phases_µC_per_cm2": 109.0}, "band_edges": {"about": "On the k-mesh, with the potentials lined up in the middles of the domains.", "r²SCAN+rVV10": {"gap_of_a_single_domain_eV": 4.623, "gap_of_the_cell_with_walls_eV": 4.599, "shifts_of_its_valence_and_conduction_edges_eV": [0.04, 0.02]}, "HSE06": {"gap_of_a_single_domain_eV": 5.751, "gap_of_the_cell_with_walls_eV": 5.724, "shifts_of_its_valence_and_conduction_edges_eV": [0.05, 0.02]}}, "structure_in_r²SCAN+rVV10": {"about": "The atoms within 5.5 Å of the plane where the domains were joined, in Å.", "cell": [[5.063, 0.0, 0.0], [0.0, 7.278, 0.0], [0.0, -1.554, 54.564]], "atoms": ["Zr 2.458 1.704 -5.293", "Hf 2.451 5.447 -5.417", "O 1.711 3.661 -4.800", "Hf -0.056 3.347 -3.644", "Zr -0.070 7.112 -3.811", "O 1.694 5.982 -3.515", "O 4.187 5.119 -4.209", "O 1.192 1.506 -3.604", "O 3.717 1.685 -3.387", "Zr 2.551 5.482 -1.740", "Hf 2.441 1.938 -1.761", "O 1.215 3.568 -1.986", "O 3.769 3.736 -1.783", "O 1.680 7.412 -1.306", "O 4.270 6.697 -1.989", "Hf 0.069 -0.048 -0.027", "Zr -0.076 3.671 0.012", "O 1.224 2.071 0.229", "O 3.837 1.542 -0.265", "O 1.264 5.287 -0.140", "O 3.800 5.628 0.146", "Zr 2.601 1.697 1.760", "Hf 2.499 5.420 1.715", "O 1.276 -0.134 1.766", "O 3.830 0.069 1.962", "O 0.814 4.186 2.005", "O 3.365 3.502 1.282", "Hf 0.047 3.790 3.812", "Zr 0.034 0.263 3.645", "O 0.834 5.757 4.225", "O 3.378 4.950 3.480", "O 1.316 1.937 3.406", "O 3.847 2.144 3.611", "Zr 2.595 5.465 5.410", "Hf 2.576 1.924 5.284", "O 3.307 -0.011 4.782"]}, "run_times": ["r²SCAN+rVV10 relaxation of the unit cell in our DFT code, with starts or steps proposed by the learned potential PET-MAD, and its Berry phases (12 atoms): 67 s on 8 vCPUs (AMD EPYC).", "r²SCAN+rVV10 relaxations and elastic bands of a clean wall in our DFT code, with starts or steps proposed by the learned potential PET-MAD and a rough term for long-range fields (180 atoms): 3,907 s on 16 vCPUs (AMD EPYC).", "r²SCAN+rVV10 single points in our DFT code, with a search for lower electronic states (180 atoms): 1,177 s on 16 vCPUs (Intel Xeon).", "LDA relaxation of the unit cell in our DFT code, with starts or steps proposed by the learned potential PET-MAD, and its Berry phases (12 atoms): 161 s on 8 vCPUs (Intel Xeon).", "LDA single points in our DFT code, with a search for lower electronic states (180 atoms): 550 s on 16 vCPUs (Intel Xeon).", "HSE06 relaxation of the unit cell in our DFT code, with starts or steps proposed by the learned potential PET-MAD (12 atoms): 289 s on 8 vCPUs (Intel Xeon).", "HSE06 single points in our DFT code, with a search for lower electronic states (180 atoms): 11,449 s on 60 vCPUs (Intel Xeon).", "r²SCAN relaxation of the unit cell in our DFT code, with starts or steps proposed by the learned potential PET-MAD, and its Berry phases (12 atoms): 382 s on 8 vCPUs (Intel Xeon).", "r²SCAN relaxations and elastic bands of a clean wall in our DFT code, with starts or steps proposed by the learned potential PET-MAD and a rough term for long-range fields (180 atoms): 4,007 s on 16 vCPUs (Intel Xeon).", "r²SCAN single points in our DFT code, with a search for lower electronic states (180 atoms): 1,786 s on 16 vCPUs (Intel Xeon).", "PBEsol relaxation of the unit cell in our DFT code, with starts or steps proposed by the learned potential PET-MAD, and its Berry phases (12 atoms): 91 s on 8 vCPUs (AMD EPYC).", "PBEsol relaxations and elastic bands of a clean wall in our DFT code, with starts or steps proposed by the learned potential PET-MAD and a rough term for long-range fields (180 atoms): 7,708 s on 16 vCPUs (Intel Xeon).", "PBEsol single points in our DFT code, with a search for lower electronic states (180 atoms): 382 s on 16 vCPUs (Intel Xeon)."]}